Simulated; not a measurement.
{"formula": "Rh2VGe", "space_group": "I4/mmm", "property": "phonon-limited electrical resistivity", "method": {"name": "Harmonic phonons and their coupling to each spin's electrons by linear response in PBEsol, without spin–orbit coupling, and then the Boltzmann equation with the spins held in the ground state's order, whose result our own script scales to the converged plasma energies", "program": "dft", "known_error": "It leaves out magnons and disorder of the spins, and in our tests it gave 0.24 to 0.79 times the measured resistivities of seven magnets that are ordered at 300 K, and Fe's current a polarisation of 21%, against 77% measured in a film (arXiv:2412.20531)."}, "notes": ["The mesh of phonons stands for a supercell 15 Å wide.", "The resistivity that is given without an axis is the inverse of the conductivity's mean over directions, any mean free path is a mean too, and each plasma energy a root mean square.", "Magnons and disorder of the spins are left out. They add to the resistivity and mix the two spins' currents, the more so the nearer the ordering temperature is, which isn't calculated here.", "A magnet's phonons are interpolated plainly, with no correction from the mesh for the Fermi surface, which can put λ a fifth or more off.", "These numbers are for spins that are held in order, which can itself make directions differ. If the real crystal orders only below 300 K, or not at all, then at 300 K its current isn't polarised, and any disordered moments may scatter more than the phonons do.", "It's in PBEsol since we don't run r²SCAN's linear response on magnets.", "The remaining notes are on the crystal's structure and ground state.", "r²SCAN can give a metal moments that are too large, or that the real one lacks, and can choose the wrong order."], "caution": "Some of these results are doubtful; see the notes after them.", "structure": {"cell": {"a": 3.917, "c": 7.125}, "sites": [["Rh", "4d", 0, 0.5, 0.25], ["V", "2a", 0, 0, 0], ["Ge", "2b", 0, 0, 0.5]], "relaxed_in": "r²SCAN", "starting_structure": "a calculated one from the Alexandria database"}, "values": {"resistivity_300K_microohm_cm": 47, "resistivity_by_axis_300K_microohm_cm": {"a": 79, "c": 26}, "current_weighted_mean_free_path_300K_nm": 5.9, "currents_spin_polarisation_towards_the_majority_percent": -40, "largest_size_of_that_polarisation_along_any_direction_percent": 62, "carriers_by_spin": {"majority": {"plasma_energy_eV": 2.7, "states_at_fermi_level_per_eV_per_atom": 0.8, "electron_phonon_coupling_lambda": 0.86, "transport_electron_phonon_coupling": 1.07}, "minority": {"plasma_energy_eV": 2.3, "states_at_fermi_level_per_eV_per_atom": 0.085, "electron_phonon_coupling_lambda": 0.28, "transport_electron_phonon_coupling": 0.32}}}, "ground_state": {"method": "r²SCAN", "program": "dft", "energy_above_hull_meV_per_atom": 0, "magnetic_order": "ferromagnetic", "kind_of_order_is_decided_in_this_method": false}, "notes_on_the_results": {"notes": ["The values aren't for the structure given, but for the one to which it relaxes again in PBEsol, where its volume is 1.9% smaller. The moments within its atoms' spheres are 22% below the ground state's, and its net moment is 1.07 μB per formula unit, against the ground state's 1.32.", "The current is shared between the spins by Ziman's formula, as if only phonons scattered, and no collision flipped a spin. Its polarisation is then −40% in the mean over directions, and runs from −62% to −6% with the direction.", "Any mean free path isn't scaled to the converged plasma energies, and its convergence wasn't checked. With an eighth of the points on the mesh for the Fermi surface, the resistivity differs by up to 11%. For a spin that carries much of the current, the density of states on the mesh for the Fermi surface is 4% above the converged one, so λ is probably about as much too high. The phonons' own mesh wasn't refined. At q = (0.13, −0.13, 0.5) and q = (0.37, 0.12, 0) in the reciprocal axes of the cell that is given, where a distortion would double the magnetic cell, the phonons are merely interpolated, so an instability there could be missed.", "The remaining notes are on the crystal's structure and ground state.", "The magnetic order is undecided, since an order that lay near or below parallel spins in rougher runs has no final run on this structure.", "A distortion to a lower symmetry shifts atoms by up to 0.10 Å, which is averaged out in the structure that is given."]}, "run_times": {"this_property": ["PBEsol single point (16 atoms, 48 k-points, spin-polarised): 18 s on 4 vCPUs (Intel Xeon).", "PBEsol relaxation, 2 runs (16 atoms, spin-polarised): 45 s (192 k-points, 7 steps) and 55 s (540 k-points, 4 steps) on 16 vCPUs (Intel Xeon).", "PBEsol DFPT electron–phonon coupling with its ground state and Boltzmann resistivity (16 atoms, 128 k-points, 16-point q-mesh, 3,456-point fine k- and q-mesh, spin-polarised): 3.0 h on 60 vCPUs (Intel Xeon).", "Together these used 179 vCPU-hours."]}}